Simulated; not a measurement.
{"formula": "ZnSnVF6", "space_group": "P-31c", "property": "infrared spectrum", "method": {"name": "r²SCAN+U (U = 1 eV on V), from the harmonic vibrations at Γ and the Born charges, with those charges from Berry phases, and with the electronic permittivity in HSE06", "program": "dft", "known_error": "In our tests of r²SCAN on 200 measured infrared and Raman lines of 41 crystals, half of the frequencies were within 1.6% and nine in ten within 7%, soft ones worst, but no intensity was compared with a measurement; none of those tests was on a magnet."}, "notes": ["In our tests HSE06's electronic permittivity was 5% below the measured one in MnO, and 7 to 25% below PBEsol+U's in four oxides.", "By symmetry, the optical modes are 3A1g + 8Eg, seen in Raman spectra alone; 5A2u + 9Eu, seen in infrared spectra alone; and 4A1u + 5A2g, seen in neither.", "Only a few kinds of bond are examined in naming a mode's motion, so it may also stretch others.", "The lines are at their harmonic, transverse frequencies. Stability away from Γ wasn't calculated. Intensities are areas, averaged over directions and for a mole of the formula as it's written. A relative one has the largest as 100, and is null where symmetry forbids the line. Brackets give the direction of the field that is absorbed. Only the main shares of the kinetic energy are given.", "The values leave out spin–orbit coupling.", "The remaining notes are on the crystal's structure and ground state.", "In our tests on five chlorides and bromides, the gap in r²SCAN with a U was up to 1.5 eV too narrow. We have tested no fluoride, whose gap may be several eV too narrow.", "r²SCAN+U can choose the wrong magnetic order, or give one to a crystal that really has none."], "caution": "The crystal's structure or ground state is in some doubt; see the notes after the results.", "structure": {"cell": {"a": 5.416, "c": 10.153}, "sites": [["Zn", "2c", "1/3", "2/3", 0.25], ["Sn", "2b", 0, 0, 0], ["V", "2d", "2/3", "1/3", 0.25], ["F", "12i", 0.0072, 0.362, 0.1414]], "relaxed_in": "r²SCAN+U (U = 1 eV on V)", "starting_structure": "a calculated one from the Alexandria database"}, "values": {"infrared_active_lines": 14, "strongest_line_cm-1": 376, "its_intensity_km_per_mol": 666, "total_intensity_km_per_mol": 2786, "highest_polar_longitudinal_frequency_cm-1": 481, "lines": [{"frequency_cm-1": 67, "symmetry": "A2u (∥ c)", "relative_intensity": 2, "raman_active": false, "kinetic_energy": "F 91%"}, {"frequency_cm-1": 77, "symmetry": "Eu (⊥ c)", "relative_intensity": 5, "raman_active": false, "kinetic_energy": "Sn 90%"}, {"frequency_cm-1": 78, "symmetry": "Eg", "relative_intensity": null, "raman_active": true, "kinetic_energy": "F 48%, Zn 29%, V 23%"}, {"frequency_cm-1": 86, "symmetry": "A2g", "relative_intensity": null, "raman_active": false, "kinetic_energy": "F 59%, Zn 31%"}, {"frequency_cm-1": 95, "symmetry": "Eu (⊥ c)", "relative_intensity": 62, "raman_active": false, "kinetic_energy": "Sn 58%, F 32%"}, {"frequency_cm-1": 103, "symmetry": "A2u (∥ c)", "relative_intensity": 55, "raman_active": false, "kinetic_energy": "Sn 42%, F 34%, V 21%"}, {"frequency_cm-1": 111, "symmetry": "Eu (⊥ c)", "relative_intensity": 5, "raman_active": false, "kinetic_energy": "F 87%"}, {"frequency_cm-1": 131, "symmetry": "Eg", "relative_intensity": null, "raman_active": true, "kinetic_energy": "F 96%"}, {"frequency_cm-1": 132, "symmetry": "A2g", "relative_intensity": null, "raman_active": false, "kinetic_energy": "V 41%, Zn 36%, F 23%"}, {"frequency_cm-1": 134, "symmetry": "A1u", "relative_intensity": null, "raman_active": false, "kinetic_energy": "Sn 92%"}, {"frequency_cm-1": 142, "symmetry": "A2u (∥ c)", "relative_intensity": 5, "raman_active": false, "kinetic_energy": "Zn 54%, F 19%"}, {"frequency_cm-1": 149, "symmetry": "A1u", "relative_intensity": null, "raman_active": false, "kinetic_energy": "F 96%"}, {"frequency_cm-1": 169, "symmetry": "Eu (⊥ c)", "relative_intensity": 0, "raman_active": false, "kinetic_energy": "F 94%"}, {"frequency_cm-1": 183, "symmetry": "Eu (⊥ c)", "relative_intensity": 43, "raman_active": false, "kinetic_energy": "F 70%, Zn 23%"}, {"frequency_cm-1": 184, "symmetry": "Eg", "relative_intensity": null, "raman_active": true, "kinetic_energy": "F 81%, Zn 19%"}, {"frequency_cm-1": 198, "symmetry": "A1g", "relative_intensity": null, "raman_active": true, "kinetic_energy": "F 100%"}, {"frequency_cm-1": 202, "symmetry": "A2g", "relative_intensity": null, "raman_active": false, "kinetic_energy": "F 70%, Zn 16%"}, {"frequency_cm-1": 217, "symmetry": "Eu (⊥ c)", "relative_intensity": 0, "raman_active": false, "kinetic_energy": "F 53%, V 24%, Zn 22%"}, {"frequency_cm-1": 232, "symmetry": "Eg", "relative_intensity": null, "raman_active": true, "kinetic_energy": "F 40%, Zn 33%, V 27%"}, {"frequency_cm-1": 251, "symmetry": "Eg", "relative_intensity": null, "raman_active": true, "kinetic_energy": "F 99%", "motion": "stretches Zn–F"}, {"frequency_cm-1": 296, "symmetry": "Eu (⊥ c)", "relative_intensity": 35, "raman_active": false, "kinetic_energy": "F 93%"}, {"frequency_cm-1": 296, "symmetry": "A2u (∥ c)", "relative_intensity": 51, "raman_active": false, "kinetic_energy": "F 63%, Zn 24%", "motion": "stretches Zn–F"}, {"frequency_cm-1": 323, "symmetry": "Eu (⊥ c)", "relative_intensity": 20, "raman_active": false, "kinetic_energy": "F 81%, Zn 18%", "motion": "stretches Zn–F"}, {"frequency_cm-1": 327, "symmetry": "Eg", "relative_intensity": null, "raman_active": true, "kinetic_energy": "F 99%", "motion": "stretches V–F"}, {"frequency_cm-1": 338, "symmetry": "A2g", "relative_intensity": null, "raman_active": false, "kinetic_energy": "F 82%", "motion": "stretches Zn–F"}, {"frequency_cm-1": 347, "symmetry": "Eg", "relative_intensity": null, "raman_active": true, "kinetic_energy": "F 78%", "motion": "stretches Zn–F"}, {"frequency_cm-1": 373, "symmetry": "A2u (∥ c)", "relative_intensity": 33, "raman_active": false, "kinetic_energy": "F 59%, V 40%", "motion": "stretches V–F"}, {"frequency_cm-1": 376, "symmetry": "Eu (⊥ c)", "relative_intensity": 100, "raman_active": false, "kinetic_energy": "V 52%, F 48%", "motion": "stretches V–F"}, {"frequency_cm-1": 393, "symmetry": "A1g", "relative_intensity": null, "raman_active": true, "kinetic_energy": "F 100%"}, {"frequency_cm-1": 394, "symmetry": "Eg", "relative_intensity": null, "raman_active": true, "kinetic_energy": "F 60%, V 39%", "motion": "stretches V–F"}, {"frequency_cm-1": 397, "symmetry": "A1u", "relative_intensity": null, "raman_active": false, "kinetic_energy": "F 100%", "motion": "stretches V–F and Zn–F"}, {"frequency_cm-1": 419, "symmetry": "A1u", "relative_intensity": null, "raman_active": false, "kinetic_energy": "F 96%"}, {"frequency_cm-1": 430, "symmetry": "A1g", "relative_intensity": null, "raman_active": true, "kinetic_energy": "F 100%"}, {"frequency_cm-1": 468, "symmetry": "A2g", "relative_intensity": null, "raman_active": false, "kinetic_energy": "F 67%, V 26%", "motion": "stretches V–F"}]}, "ground_state": {"method": "r²SCAN+U", "program": "dft", "energy_above_hull_meV_per_atom": 77, "magnetic_order": "ferromagnetic", "kind_of_order_is_decided_in_this_method": false}, "notes_on_the_results": {"notes": ["The Born charges, as means over directions and each element's atoms, are 2.41 for Zn, 3.26 for Sn, 2.11 for V and −1.30 for F. A line's dipole needn't follow from the mean Born charges, since their principal values run from −2.25 to −0.57 for F.", "The remaining notes are on the crystal's structure and ground state.", "The magnetic order is undecided, since the lowest states are too close to rank with confidence.", "The gap depends on the order: in r²SCAN+U and on the same k-points, another state, with opposed spins and no net moment, has a gap that is 0.11 eV wider."]}, "run_times": {"this_property": ["r²SCAN+U finite-difference Γ-point phonons with their ground state (18 atoms, 75 k-points, spin-polarised): 2.0 min on 16 vCPUs (AMD EPYC).", "r²SCAN+U single point with Berry-phase polarisation (18 atoms, 108 k-points, spin-polarised): 26 s on 4 vCPUs (AMD EPYC).", "r²SCAN+U single point with Berry-phase polarisation, 9 runs (18 atoms, 108 k-points, spin-polarised): 16 to 33 s each on 16 vCPUs (AMD EPYC), summing to 4.0 min.", "HSE06 single point (18 atoms, 32 k-points, spin-polarised): 31 s on 16 vCPUs (AMD EPYC).", "HSE06 DFPT permittivity and Born charges with their ground state (18 atoms, 32 k-points, further k-points of its own for the field's response, spin-polarised): 3.5 min on 32 vCPUs (AMD EPYC).", "Together these used 3.6 vCPU-hours."]}}